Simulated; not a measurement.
{"formula": "InGaP2", "space_group": "P-4m2", "property": "spin–orbit splittings at the band edges", "method": {"name": "r²SCAN with spin–orbit coupling", "program": "dft", "known_error": "In our tests on 11 semiconductors with no atom heavier than tellurium, r²SCAN's split-off energies were typically 5% under the measured ones (in Carrier and Wei, arXiv:cond-mat/0403409), while its gaps are usually too narrow, and its spin splittings have had only one test against measurement (Sakano et al., arXiv:1205.3005)."}, "notes": ["The bands, and so the gap, were made self-consistent with spin–orbit coupling, with no atom moved.", "The remaining notes are on the crystal's structure and ground state.", "The gap in r²SCAN is typically 20 to 30% too narrow, by our tests."], "caution": "The crystal's structure or ground state is in some doubt; see the notes after the results.", "structure": {"cell": {"a": 4.002, "c": 5.718}, "sites": [["In", "1a", 0, 0, 0], ["Ga", "1c", 0.5, 0.5, 0.5], ["P", "2g", 0, 0.5, 0.2714]], "relaxed_in": "r²SCAN", "starting_structure": "an ordered model of a disordered alloy, made by putting other elements into a structure from the Materials Project or the Crystallography Open Database and relaxing it with the learned potential PET-OMat"}, "values": {"r²SCAN_gap_without_the_coupling_eV": 1.36, "r²SCAN_gap_with_the_coupling_eV": 1.33, "valence_top_at": "Γ", "conduction_bottom_at": "Γ", "valence_spin_splitting_meV": 0, "valence_spin_splitting_coefficient_α_eV_Å": "under 0.05", "conduction_spin_splitting_meV": 0, "conduction_spin_splitting_coefficient_α_eV_Å": "under 0.05"}, "measured": ["Measured on Ga0.5In0.5P (alloy, F-43m): band gap 1.9 eV (298 K, direct, random alloy (disordered Ga/In)).", "Measured on InGaP2 (alloy, F-43m): band gap 1.9 eV (295 K).", "Measured on GaInP2 (phase not stated): band gap 1.83 eV (p-type)."], "ground_state": {"method": "r²SCAN", "program": "dft", "energy_above_hull_meV_per_atom": 29, "magnetic_order": "none"}, "notes_on_the_results": {"notes": ["Without the coupling, the valence edge at Γ has three levels within 192 meV. With it, the second pair of levels there lies 49 meV lower than the first, and the third 236 meV lower. The closest fit to one threefold level has a split-off energy of 95 meV. That doesn't count as a value, since unrelated levels can fit an energy so far under their spread by chance.", "Without the coupling, the conduction edge isn't a threefold level that lies clear of the other bands, so it gets no split-off energy.", "Spins at the valence edge: the band's two branches lie within 1 meV of each other. Near Γ they have no splitting that is linear in k, or one with a coefficient under 0.05 eV Å.", "Spins at the conduction edge: the band's two branches lie within 1 meV of each other. Near Γ they have no splitting that is linear in k, or one with a coefficient under 0.05 eV Å.", "The remaining notes are on the crystal's structure and ground state.", "Another structure of this formula, one from Alexandria in space group I-42d, lies 17 meV per atom below the crystal."]}, "run_times": {"this_property": ["r²SCAN+SOC single point with band energies (4 atoms, 96 k-points, with a search for the band edges over many further k-points): 6 s on 16 vCPUs (AMD EPYC)."]}}